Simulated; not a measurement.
{"property": "migration barrier of a dopant or an impurity", "host": "TiN", "host_structure": "rock-salt", "guest": "He", "defect": "interstitial He", "definition": "The highest point of the lowest path that was found on which the guest can travel without end in at least one direction, counted from the defect's lowest form (a form is a relaxed local minimum). As for diffusion in equilibrium, the path needn't pass through that form, though a guest that starts there has to get out of it first. The guest may take a host atom's site while that atom stays beside it (within 3.3 Å for the lowest form, unless the path has a lower one, and about 4.7 Å on the way). It leaves out the energy to form the defect, and any trapping at others.", "method": "Plane-wave PAW DFT in our DFT code, on the host's r²SCAN lattice, with the supercell fixed and all atoms free. Forms were relaxed from many starts and joined by climbing-image elastic bands, in r²SCAN at 420 eV, in 128 sites with 2×2×2 k-points. In all it took 8 relaxations and 6 bands in r²SCAN. r²SCAN's barrier is from single points on the deciding structures, at 520 eV with 4×4×4 k-points. It has no spin polarisation. There is no zero-point, thermal, spin–orbit or added dispersion term.", "known_errors": "r²SCAN missed 13 measured barriers of H, C, N and O in elemental metals by 0.18 eV on average (at worst 0.60 too high). No compound was checked. The search can miss a lower form or path. A second one, with other random starts and twice the effort, moved 3 of 97 barriers by over 0.1 eV. VASP, on the same structures, came within 0.02 eV of 18 r²SCAN barriers of closed-shell defects in hosts with a gap, on average, and 0.11 at worst.", "migration_barrier_eV": {"r2SCAN": 0.8}, "r2SCAN_barrier_is_for_travel": "in all three dimensions", "directions": {"about": "These are r²SCAN's as relaxed, and those by extent count from form A. Directions and planes are in the conventional cell, and stand for their equivalents, which together may span more dimensions than one path does. All but the lowest had a lighter search, and so are upper bounds.", "r2SCAN_barriers_by_extent_of_travel_eV": {"in all three dimensions": 0.75}}, "path": {"about": "Structures and energies here are r²SCAN's as relaxed, before the final single points, and energies count from form A. A letter stands for all of a form's copies by symmetry, and a hop may be taken either way. Up to five of the lowest forms are listed, with those on the path. Other atoms than those named may lie well off their sites.", "forms": {"A": {"r2SCAN_energy_eV": 0.0, "is": "He between the sites. Nearest to the guest are 4 N at 1.93 to 1.94 Å and 4 Ti at 1.95 to 1.97 Å."}}, "hops": [{"hop": 1, "between": ["A", "A"], "largest_moves": "He by 2.1 Å", "r2SCAN_energies_along_it_eV": [0.0, 0.33, 0.75, 0.54, 0.14, 0.0], "is_the_highest": true}], "a_sequence_of_hops_that_repeats": [1], "at_the_highest_saddle": "Nearest to the guest are 2 Ti at 1.75 Å and 2 N at 1.79 Å."}, "r2SCAN_as_relaxed_by_sites_in_the_supercell_eV": {"128": 0.75}, "structures": {"about": "The cells are the host's r²SCAN ones. The atoms are those within 4.5 Å of the guest, in Å from it, as r²SCAN relaxed them. The saddle needn't lie beside the lowest form.", "space_group": "Fm-3m (225)", "conventional_cell_ang": [[4.233, 0.0, 0.0], [0.0, 4.233, 0.0], [0.0, 0.0, 4.233]], "supercell_ang": [[0.0, 8.465, 8.465], [8.465, 0.0, 8.465], [8.465, 8.465, 0.0]], "lowest_form": ["He 0.00 0.00 0.00", "N -1.11 -1.12 -1.11", "N -1.10 1.13 1.13", "N 1.13 1.13 -1.10", "N 1.13 -1.10 1.13", "Ti -1.12 1.14 -1.12", "Ti -1.12 -1.12 1.14", "Ti 1.14 -1.12 -1.12", "Ti 1.14 1.14 1.14", "N -3.17 1.07 -1.05", "N -1.05 1.07 -3.17", "N -3.17 -1.05 1.07", "N 1.07 -1.05 -3.17", "N -1.05 -3.17 1.07", "N 1.07 -3.17 -1.05", "Ti -3.18 -1.06 -1.06", "Ti -1.05 -1.06 -3.18", "Ti -1.06 -3.18 -1.06", "N -1.04 3.19 -1.05", "N -1.04 -1.05 3.19", "N 3.19 -1.05 -1.05", "Ti -3.17 1.08 1.08", "Ti 1.08 1.08 -3.17", "Ti 1.08 -3.18 1.08", "N 1.07 3.19 1.07", "N 1.07 1.07 3.19", "N 3.19 1.07 1.07", "Ti -1.06 3.20 1.08", "Ti 1.08 3.20 -1.06", "Ti -1.06 1.08 3.20", "Ti 3.20 1.08 -1.06", "Ti 3.20 -1.06 1.08", "Ti 1.08 -1.06 3.20"], "highest_saddle": ["He 0.00 0.00 0.00", "Ti 0.00 1.24 -1.24", "Ti 0.00 -1.24 1.24", "N 0.01 1.27 1.27", "N -0.01 -1.27 -1.27", "N -2.08 1.05 -1.05", "N 2.08 1.05 -1.05", "N -2.08 -1.05 1.05", "N 2.08 -1.05 1.05", "Ti -2.10 -1.09 -1.09", "Ti 2.10 1.09 1.09", "Ti -2.10 1.09 1.09", "Ti 2.10 -1.09 -1.09", "N 0.00 1.06 -3.21", "N 0.00 3.21 -1.06", "N 0.00 -1.06 3.21", "N 0.00 -3.21 1.06", "Ti 0.00 -1.11 -3.24", "Ti 0.00 3.24 1.11", "Ti 0.00 1.11 3.25", "Ti 0.00 -3.25 -1.11", "Ti 2.12 1.05 -3.18", "Ti -2.12 3.18 -1.05", "Ti -2.12 1.05 -3.18", "Ti 2.12 3.18 -1.05", "Ti -2.12 -1.06 3.18", "Ti 2.12 -3.18 1.06", "Ti 2.12 -1.06 3.18", "Ti -2.12 -3.18 1.06", "N 2.12 3.19 1.06", "N -2.12 -1.07 -3.19", "N 2.12 1.06 3.19", "N -2.12 3.19 1.07", "N 2.12 -1.07 -3.19", "N -2.12 -3.19 -1.06", "N -2.12 1.06 3.19", "N 2.12 -3.20 -1.07", "Ti -4.20 1.05 -1.05", "Ti 4.20 1.05 -1.05", "Ti -4.20 -1.05 1.05", "Ti 4.20 -1.05 1.05", "N -4.22 1.06 1.06", "N 4.22 -1.06 -1.06", "N -4.22 -1.06 -1.06", "N 4.22 1.06 1.06"]}, "warnings_in_any_run_including_those_set_aside": {"cutoff_below_recommended": "The cutoff of 520 eV is below the recommended 700 eV."}, "run_times": ["a stretch of the search, which is many r²SCAN relaxations and elastic bands, in our DFT code (129 atoms): 4,194 s on 16 vCPUs (AMD EPYC).", "r²SCAN single point, at the higher cutoff and on the finer mesh, in our DFT code, 2 runs (129 atoms): 403 to 411 s each on 16 vCPUs (AMD EPYC)."]}